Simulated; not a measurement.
{"title": "Dissociative adsorption, on bare wurtzite ZnO(10-10): AlCl₃ monomer dissociates at its bond to Cl", "sort": "dissociative adsorption", "process": "Steps of this sort occur in chemical vapour and atomic layer deposition. These molecules and this surface are one of many combinations that were calculated for comparison, and need not be a working process.", "equation": "AlCl₃ → AlCl₂* + Cl*", "notation": "A star marks what is bound to the surface. AlCl₃ arrives as a monomer. Such compounds can form dimers or chains, and the energies leave out what it takes to part those.", "surface": "bare wurtzite ZnO(10-10)", "molecules": ["AlCl₃, aluminium trichloride"], "series": [{"series": "on several surfaces: AlCl₃ monomer dissociates at its bond to Cl", "what_changes": "the surface", "here": "bare wurtzite ZnO(10-10)"}, {"series": "on bare wurtzite ZnO(10-10): MCl₃ dissociates at its bond to Cl", "what_changes": "the central atom M", "here": "Al (monomer)"}, {"series": "on bare wurtzite ZnO(10-10): AlL₃ dissociates at its bond to L", "what_changes": "the ligand L", "here": "Cl (monomer)"}], "method": {"slab": "The slab was cut from the bulk crystal, with 4 bilayers, of which the lowest 2 are held. Its back is bare and relaxed. The cell has r²SCAN+rVV10's own lattice constants. For this record DFT relaxed all but the 64 held atoms of the slab's 128 (Zn₆₄O₆₄), in a periodic cell of 12.90 by 10.39 Å at 90° (1.34 nm²) that is 25 Å high. Any DFT that went into making the slab beforehand, as for its lattice constants, was done in our DFT code, another plane-wave PAW code.", "dft": "Plane-wave PAW DFT in VASP 6.6.1, with a cutoff of 500 eV, the Γ point alone, Gaussian smearing of 0.01 eV and a dipole correction. Each gas is one molecule in a box, at the same cutoff. The PAW datasets are VASP's Al, Cl_h, O_GW_new and Zn_GW, whose projectors are applied in real space on slabs. Structures were converged on r²SCAN+rVV10's own forces, to 0.03 eV/Å unless a doubt says otherwise, by our optimiser, in which a learned potential only chooses the next point. Each energy is then a single point from a fresh start, with its total moment held at a whole number. Where a closed shell on a slab had orbitals that polarise easily, or a narrow gap, a start with opposed moments was tried too, and a triplet if that won, if the gap was narrow or, in r²SCAN+rVV10, if one atom had filled and empty levels close together. A molecule with a small gap was tried at other total moments. Other methods began from r²SCAN+rVV10's moments, and on a slab kept an open shell's total. The lowest state is given, and that search can miss a lower one. The values in HSE06-D3(BJ), rev-vdW-DF2 and RPBE are such single points on r²SCAN+rVV10's structures, and not those methods' own minima or saddles. RPBE has no dispersion term, so can put a state that dispersion binds, as it does a large adsorbed molecule, far too high. Short launches in RPBE start each run, seed its spins, and print the charges of r²SCAN+rVV10's orbitals, which they then hold still. Their energies and forces, of which VASP can warn, aren't used.", "search": "Paths were searched with the potential PET-MAD (PET-MAD-S 1.6, learned from r²SCAN without spin), with D3(BJ) added. From 8 choices of reacting atoms it relaxed 193 poses with the bonds half made, tried to climb from 17 of them to saddles, and drove the bonds from 20 other starts, and found 19 paths, repeats included. The choices were of these sorts: with the molecule's Al brought to an O atom bonded to three Zn, and its Cl to a Zn atom bonded to three O, across the bond between those; with the molecule's Al brought to an O atom bonded to three Zn, and its Cl to a Zn atom bonded to three O; with the molecule's Al brought to an O atom bonded to four Zn, and its Cl to a Zn atom bonded to three O, across the bond between those. A second learned potential made 134 further searches for saddles and relaxed 200 poses of the adsorbed gas. 4 of the lowest paths were then tried in DFT. The record gives one that runs downhill from the gas if there is one, and otherwise the lowest, preferring those without side reactions. Each saddle has a negative curvature in DFT, and was followed down on both sides. A lower path, or another reaction altogether, may exist. Any barrier between the gas and the path's start wasn't searched for in DFT.", "zero_point_terms": "They are harmonic, from the vibrations of 12 atoms at and around the reacting bonds, with all the others held. Each is for r²SCAN+rVV10's own states, and needn't suit a method whose value is between others. DFT's are from central differences of 0.03 Å, which soften the turning of an X–H, so that a free H₂'s or HF's reads up to about 200i cm⁻¹. "}, "known_errors": ["This sort of step missed our check against measurements. Against 2 measured activation energies of water's and methanol's sticking on Si(001), with zero-point terms added, r²SCAN+rVV10 was off by 0.45 eV on average (123% of their mean size), and too low in each. On the same structures the error was 0.27 eV (74%) in HSE06-D3(BJ), 0.33 eV (92%) in rev-vdW-DF2, 0.15 eV (40%) in RPBE. An apparent activation energy of sticking is only a rough measure of the saddle's energy from the gas. No precursor was checked. These checks, and any counts of repeated searches, are from calculations in our DFT code, another code. On our DFT code's structures for 81 cases, VASP's barriers and energies differed from that code's by a mean 0.016 eV in r²SCAN+rVV10 (1.4% of their mean size), by 0.009 eV or less in HSE06-D3(BJ) and RPBE (under 1%), and by 0.031 eV in rev-vdW-DF2 (3%). In the 38 quickest of 64 cases that were repeated whole, r²SCAN+rVV10's values differed by a median 0.013 eV (1%). But three of those searches ended with another path or site, and had values up to fourfold, or 1.5 eV, apart.", "In 97 random steps of this kind, searched with one potential, a second search with twice the tries found a path more than 0.1 eV lower, or one with no barrier, in 16, where barriers averaged 0.9 eV. Three slower ones hadn't ended, and neither search can find a mechanism that wasn't among its routes.", "In our DFT code, a finer k-mesh moved barriers and reaction energies by under 0.01 eV on average (under 1%), and by 0.17 eV at most.", "Energies are electronic ones, extrapolated to no smearing, with no zero-point, thermal or entropy terms and no spin–orbit coupling. They hold for this slab and coverage, and the slab's size wasn't varied for this case."], "reacting_bonds": {"site_and_mechanism": "with the molecule's Al brought to an O atom bonded to three Zn, and its Cl to a Zn atom bonded to three O", "bonds_to_form": ["Al129–O128", "Cl131–Zn119"], "bonds_to_break": ["Al129–Cl131"]}, "outcome": "One saddle was found on the path.", "values": [{"quantity": "barrier", "definition": "The energy of the saddle less that of the path's start.", "eV": {"r²SCAN+rVV10": 0.26, "HSE06-D3(BJ)": 0.27, "rev-vdW-DF2": 0.27, "RPBE": 0.19}, "agreement": "The slab's 3 methods with dispersion span 0.01 eV, or 4% of r²SCAN+rVV10's value.", "zero_point_term_to_add_eV": {"r²SCAN+rVV10": -0.01}}, {"quantity": "saddle's energy from the gas", "definition": "The energy of the saddle less that of the reactants apart. It's negative where the saddle lies below the gas's level.", "eV": {"r²SCAN+rVV10": -3.53, "HSE06-D3(BJ)": -3.6, "rev-vdW-DF2": -3.1, "RPBE": -1.95}, "agreement": "The slab's 3 methods with dispersion agree on the sign, and span 0.50 eV, or 14% of r²SCAN+rVV10's value. RPBE, without dispersion, has the same sign as r²SCAN+rVV10.", "zero_point_term_to_add_eV": {"r²SCAN+rVV10": 0.02}}, {"quantity": "reverse barrier", "definition": "The energy of the saddle less that of the path's end.", "eV": {"r²SCAN+rVV10": 0.22, "HSE06-D3(BJ)": 0.21, "rev-vdW-DF2": 0.21, "RPBE": 0.31}, "agreement": "The slab's 3 methods with dispersion span 0.01 eV, or 5% of r²SCAN+rVV10's value.", "zero_point_term_to_add_eV": {"r²SCAN+rVV10": 0.0}}, {"quantity": "adsorption energy", "definition": "The energy of the path's start less that of the reactants apart. It's negative where the gas binds, before it reacts. Places near the reacting sites were searched, and DFT also began from the lowest pose of a separate search over the whole face.", "eV": {"r²SCAN+rVV10": -3.78, "HSE06-D3(BJ)": -3.87, "rev-vdW-DF2": -3.37, "RPBE": -2.14}, "agreement": "The slab's 3 methods with dispersion agree on the sign, and span 0.50 eV, or 13% of r²SCAN+rVV10's value. RPBE, without dispersion, has the same sign as r²SCAN+rVV10.", "zero_point_term_to_add_eV": {"r²SCAN+rVV10": 0.03}}, {"quantity": "reaction energy", "definition": "The energy of the path's end less that of the reactants apart. It's negative where the step releases energy. The product is the minimum in which this path ends, and may not be the lowest.", "eV": {"r²SCAN+rVV10": -3.75, "HSE06-D3(BJ)": -3.81, "rev-vdW-DF2": -3.32, "RPBE": -2.27}, "agreement": "The slab's 3 methods with dispersion agree on the sign, and span 0.49 eV, or 13% of r²SCAN+rVV10's value. RPBE, without dispersion, has the same sign as r²SCAN+rVV10.", "zero_point_term_to_add_eV": {"r²SCAN+rVV10": 0.03}}, {"quantity": "reaction energy to the lowest product found", "definition": "The same equation's energy, to the lowest product of a separate search over sites and conformers, which a learned potential proposed and DFT relaxed. No path to that product was calculated. This case's series take this value. Its route or site, before it relaxed: with the molecule's Al brought to an O atom bonded to three Zn, and its Cl to a Zn atom bonded to three O. In it Zn114 is bonded to O122, O106, O108 and Cl130; O128 is bonded to Al129, Zn104, Zn98 and Zn120; Al129 is bonded to O126, O128, Cl131 and Cl132; Cl130 is bonded to Zn120 and Zn114.", "eV": {"r²SCAN+rVV10": -3.97, "HSE06-D3(BJ)": -4.02, "rev-vdW-DF2": -3.52, "RPBE": -2.47}, "agreement": "The slab's 3 methods with dispersion agree on the sign, and span 0.50 eV, or 13% of r²SCAN+rVV10's value. RPBE, without dispersion, has the same sign as r²SCAN+rVV10."}], "rate_constants": {"about": "log₁₀ of rates in s⁻¹ over one saddle at one site, by harmonic transition-state theory. Each takes its method's energies, and r²SCAN+rVV10's quantum vibrations of the atoms that the zero-point terms cover, with those under 50 cm⁻¹ raised to that. The spread is that of the methods with dispersion. It isn't the whole error, since tunnelling, other paths, anharmonic motion and the other atoms' entropy are left out. None is given where a barrier is too low for the theory, or from a molecule that the method binds by under 3kT. They haven't been checked against measurements, and aren't rates of growth or etching.", "tables": [{"of": "From the path's start over the saddle. The molecule can desorb instead, so this doesn't rank gases by how readily they react.", "rates": [{"celsius": 100, "log10_per_second": {"r²SCAN+rVV10": 9.4, "HSE06-D3(BJ)": 9.3, "rev-vdW-DF2": 9.3, "RPBE": 10.4}, "spread_in_decades": 0.1}, {"celsius": 200, "log10_per_second": {"r²SCAN+rVV10": 10.2, "HSE06-D3(BJ)": 10.1, "rev-vdW-DF2": 10.1, "RPBE": 10.9}, "spread_in_decades": 0.1}, {"celsius": 300, "log10_per_second": {"r²SCAN+rVV10": 10.7, "HSE06-D3(BJ)": 10.6, "rev-vdW-DF2": 10.6, "RPBE": 11.3}, "spread_in_decades": 0.1}, {"celsius": 400, "log10_per_second": {"r²SCAN+rVV10": 11.0, "HSE06-D3(BJ)": 10.9, "rev-vdW-DF2": 10.9, "RPBE": 11.5}, "spread_in_decades": 0.1}]}, {"of": "Backwards from the path's end over the saddle.", "rates": [{"celsius": 100, "log10_per_second": {"r²SCAN+rVV10": 9.2, "HSE06-D3(BJ)": 9.4, "rev-vdW-DF2": 9.3, "RPBE": 7.9}, "spread_in_decades": 0.2}, {"celsius": 200, "log10_per_second": {"r²SCAN+rVV10": 9.8, "HSE06-D3(BJ)": 10.0, "rev-vdW-DF2": 9.9, "RPBE": 8.8}, "spread_in_decades": 0.2}, {"celsius": 300, "log10_per_second": {"r²SCAN+rVV10": 10.2, "HSE06-D3(BJ)": 10.4, "rev-vdW-DF2": 10.3, "RPBE": 9.4}, "spread_in_decades": 0.2}, {"celsius": 400, "log10_per_second": {"r²SCAN+rVV10": 10.5, "HSE06-D3(BJ)": 10.6, "rev-vdW-DF2": 10.6, "RPBE": 9.8}, "spread_in_decades": 0.1}]}]}, "notes": ["HSE06-D3(BJ)'s exact exchange is on VASP's coarser grid (PRECFOCK = Fast). "], "states": {"about": "All of these are r²SCAN+rVV10's, unless a key names another method. An atom's number is its place in the cell, and a bonded neighbour is any atom within about 1.3 times the sum of the covalent radii, which at a saddle can be a mere contact. Energies count from the surface before the step, with any arriving gas far away. An imaginary wavenumber is from DFT's curvature along a direction that the optimiser's model gave, so its size is roughly a lower limit. A slab's gap and edges are those of the whole thin slab at its k-points, surface states and underside included, so they aren't the material's own. Where a molecule has no bound empty level, its LUMO is a state of its box. The dipole is the whole cell's, and is positive where its positive end is on top. Bader's charges are from VASP's smooth valence density, in basins that critic2 found, and in tests lay up to 0.23 e from those of our DFT code (about 6% of Si's, and 10% of H's). ", "in_order": [{"state": "the surface before the step", "is": "a minimum", "bonded_neighbours_Å": {"Zn119": "O127 1.84, O105 1.91, O111 1.91", "O128": "Zn120 1.84, Zn98 1.91, Zn104 1.91"}, "bader_charges_e": {"Zn119": 1.22, "O128": -1.22}, "gap_eV": {"r²SCAN+rVV10": 1.23, "HSE06-D3(BJ)": 2.51}, "band_edges_from_the_vacuum_eV": {"r²SCAN+rVV10": {"highest_filled": -5.91, "lowest_empty": -4.68}, "HSE06-D3(BJ)": {"highest_filled": -6.72, "lowest_empty": -4.21}}, "dipole_e_Å": -0.02}, {"state": "the arriving gas", "is": "a molecule of AlCl₃", "lengths_Å": {"Al129–Cl131": 2.06}, "bonded_neighbours_Å": {"Al129": "Cl132 2.06, Cl131 2.06, Cl130 2.06", "Cl131": "Al129 2.06"}, "bader_charges_e": {"Al129": 2.36, "Cl131": -0.79}, "homo_lumo_gap_eV": {"r²SCAN+rVV10": 6.52, "HSE06-D3(BJ)": 7.16}}, {"state": "the path's start", "is": "a minimum", "energy_eV": -3.78, "lengths_Å": {"Al129–O128": 1.87, "Cl131–Zn119": 2.36, "Al129–Cl131": 2.33}, "bonded_neighbours_Å": {"Zn119": "O127 1.87, O105 2.00, O111 2.01, Cl131 2.36", "O128": "Al129 1.87, Zn120 1.93, Zn104 2.03, Zn98 2.04", "Al129": "O126 1.86, O128 1.87, Cl132 2.23, Cl131 2.33, Cl130 2.33", "Cl131": "Al129 2.33, Zn119 2.36"}, "bader_charges_e": {"Zn119": 1.24, "O128": -1.39, "Al129": 2.44, "Cl131": -0.72, "sum over the atoms from the gas": 0.24}, "gap_eV": {"r²SCAN+rVV10": 1.26, "HSE06-D3(BJ)": 2.52}, "dipole_e_Å": -0.3, "other_bonds_since_the_reactants": "Zn117–Cl130, Zn118–Cl132 and O126–Al129 formed"}, {"state": "the saddle", "is": "a saddle", "energy_eV": -3.53, "lengths_Å": {"Al129–O128": 1.8, "Cl131–Zn119": 2.24, "Al129–Cl131": 3.22}, "angles_deg": {"Cl131–Al129–O128": 68, "Al129–Cl131–Zn119": 83}, "bonded_neighbours_Å": {"Zn119": "O127 1.88, O105 2.04, O111 2.06, Cl131 2.24", "O128": "Al129 1.80, Zn120 1.94, Zn104 2.07, Zn98 2.10", "Al129": "O126 1.80, O128 1.80, Cl132 2.18, Cl130 2.19", "Cl131": "Zn119 2.24"}, "bader_charges_e": {"Zn119": 1.23, "O128": -1.41, "Al129": 2.43, "Cl131": -0.66, "sum over the atoms from the gas": 0.27}, "gap_eV": {"r²SCAN+rVV10": 1.26, "HSE06-D3(BJ)": 2.51}, "dipole_e_Å": -0.33, "other_bonds_since_the_reactants": "Zn117–Cl130, Zn118–Cl132 and O126–Al129 formed"}, {"state": "the path's end", "is": "a minimum", "energy_eV": -3.75, "lengths_Å": {"Al129–O128": 1.79, "Cl131–Zn119": 2.38, "Al129–Cl131": 4.29}, "bonded_neighbours_Å": {"Zn119": "O127 1.88, O105 2.00, O111 2.05, Cl131 2.38", "O128": "Al129 1.79, Zn120 1.95, Zn104 2.09, Zn98 2.21", "Al129": "O126 1.78, O128 1.79, Cl130 2.15, Cl132 2.18", "Cl131": "Zn119 2.38, Zn113 2.38"}, "bader_charges_e": {"Zn119": 1.25, "O128": -1.42, "Al129": 2.43, "Cl131": -0.62, "sum over the atoms from the gas": 0.29}, "gap_eV": {"r²SCAN+rVV10": 1.23, "HSE06-D3(BJ)": 2.46}, "dipole_e_Å": -0.24, "other_bonds_since_the_reactants": "Zn113–Cl131, Zn118–Cl132 and O126–Al129 formed"}]}, "structures": {"about": "Positions in Å of the reacting groups and the atoms that hold them, with the vacuum along +z. The slab is periodic in its plane, so two bonded atoms may be printed a cell apart. The minima and saddles are r²SCAN+rVV10's.", "the path's start": "Zn98 12.83 0.01 14.58; Zn104 9.68 0.15 13.88; O105 12.85 1.95 14.42; O111 9.68 2.00 14.39; Zn113 14.49 2.75 15.00; Zn117 8.07 2.67 15.39; Zn118 8.16 -2.51 15.19; Zn119 11.28 2.67 15.41; Zn120 11.23 -2.50 15.05; O126 8.34 -0.56 15.19; O127 11.29 4.55 15.34; O128 11.00 -0.60 15.24; Al129 9.64 -0.13 16.44; Cl130 8.07 1.34 17.33; Cl131 11.22 1.33 17.35; Cl132 9.51 -2.11 17.47", "the saddle": "Zn98 12.82 0.06 14.69; Zn104 9.70 0.17 13.94; O105 12.88 1.96 14.32; O111 9.76 2.01 14.38; Zn113 14.48 2.73 15.05; Zn117 8.15 2.67 15.34; Zn118 8.11 -2.59 15.16; Zn119 11.37 2.69 15.47; Zn120 11.25 -2.53 15.02; O126 8.27 -0.63 15.19; O127 11.29 4.56 15.30; O128 10.96 -0.63 15.38; Al129 9.53 -0.36 16.44; Cl130 8.63 1.39 17.40; Cl131 12.01 1.52 17.27; Cl132 9.33 -2.26 17.51", "the path's end": "Zn98 12.90 0.04 14.58; Zn104 9.73 0.17 14.00; O105 12.86 1.92 14.24; O111 9.78 2.02 14.40; Zn113 14.37 2.64 15.37; Zn117 8.16 2.73 15.24; Zn118 8.10 -2.61 15.16; Zn119 11.43 2.69 15.40; Zn120 11.28 -2.49 15.02; O126 8.26 -0.61 15.22; O127 11.28 4.57 15.30; O128 10.99 -0.62 15.48; Al129 9.51 -0.47 16.47; Cl130 9.15 1.40 17.48; Cl131 12.91 2.05 17.15; Cl132 9.21 -2.37 17.50"}, "run_times": ["search for the step's paths with the learned potential PET-MAD and D3(BJ) (132 atoms): 3,508 s on 16 vCPUs (Intel Xeon).", "first guesses at the step's saddles with the learned potential PET-MAD and D3(BJ) (132 atoms): 206 s on 16 vCPUs (Intel Xeon).", "searches for saddles and their ends with a learned potential, and not DFT, 3 runs (132 atoms): 19 to 275 s each on one shared H100.", "turning groups about their bonds, with no energies: 3 s on 4 vCPUs (AMD EPYC).", "relaxations with a learned potential, and not DFT, 2 runs (132 atoms): 20 to 35 s each on one shared H100.", "checks of the proposed structures with the learned potential PET-MAD and D3(BJ), 2 runs (132 atoms): 23 to 210 s each on 8 vCPUs (AMD EPYC).", "r²SCAN+rVV10 relaxation in VASP, with the learned potential PET-MAD choosing the steps, 9 runs (128 to 132 atoms): 797 to 1,607 s each on 32 vCPUs (AMD EPYC, Intel Xeon).", "r²SCAN+rVV10 single point in VASP, after a rough start in RPBE, 12 runs (128 to 132 atoms): 520 to 1,045 s each on 32 vCPUs (AMD EPYC, Intel Xeon).", "r²SCAN+rVV10 relaxation of a molecule in VASP, with the learned potential PET-MAD choosing the steps (4 atoms): 78 s on 8 vCPUs (AMD EPYC).", "r²SCAN+rVV10 single point of a molecule in VASP, after a rough start in RPBE (4 atoms): 102 s on 8 vCPUs (AMD EPYC).", "r²SCAN+rVV10 search for saddles and their ends in VASP, with the learned potential PET-MAD choosing the steps (132 atoms): 13,980 s on 32 vCPUs (AMD EPYC).", "search for the lowest product with the learned potential PET-MAD and D3(BJ) (132 atoms): 328 s on 16 vCPUs (Intel Xeon).", "rev-vdW-DF2 single point in VASP, after a rough start in RPBE, 5 runs (128 to 132 atoms): 767 to 1,482 s each on 16 vCPUs (AMD EPYC, Intel Xeon).", "RPBE single point in VASP, after a rough start in RPBE, 5 runs (128 to 132 atoms): 518 to 987 s each on 16 vCPUs (AMD EPYC, Intel Xeon).", "HSE06-D3(BJ) single point in VASP, after a rough start in RPBE, 5 runs (128 to 132 atoms): 1,222 to 2,599 s each on 32 vCPUs (AMD EPYC).", "rev-vdW-DF2 single point of a molecule in VASP, after a rough start in RPBE (4 atoms): 28 s on 8 vCPUs (AMD EPYC).", "RPBE single point of a molecule in VASP, after a rough start in RPBE (4 atoms): 21 s on 8 vCPUs (AMD EPYC).", "HSE06-D3(BJ) single point of a molecule in VASP, after a rough start in RPBE (4 atoms): 35 s on 8 vCPUs (AMD EPYC).", "r²SCAN+rVV10 force constants by finite differences in VASP, 4 runs (128 to 132 atoms): 16,174 to 18,602 s each on 32 vCPUs (AMD EPYC, Intel Xeon).", "r²SCAN+rVV10 force constants by finite differences in VASP (4 atoms): 658 s on 8 vCPUs (AMD EPYC)."]}